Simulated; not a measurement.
{"formula": "Ta2WRu5B2", "space_group": "P4/mbm", "property": "orbital make-up of the electronic states", "method": {"name": "r²SCAN, with Löwdin's projections of the states", "program": "our DFT code", "known_error": "In our tests on 61 crystals, our DFT code and VASP agreed within 0.05 eV on a centre and 1 point on a share nine times in ten, but another choice of orbitals often changes a share by 10 to 60% of itself, and typically moves a centre by 0.1 eV, or by 0.3 for an early metal's d and 0.7 for a metal's p."}, "notes": ["Our DFT code projects the states on free atoms' orbitals, made orthogonal by Löwdin's method, and our own script averages over energy, so counts and shares are approximate.", "A shell's centre is the mean energy of the middle 80% of its filled states, over all its element's atoms, and its marks are the means around their 10% and 90% points. Its count includes its share of the bonds, so a formally empty shell has one too.", "Energies are from the Fermi level, and states are counted down to −12 eV, or −17 for Ta 5d, W 5d and B 2p. A shell may have gaps between its marks, so its centre is a mean and needn't be a level. Weight in a distant band can pull a mark far out, and the centre too.", "Densities of states are of both spins, and are converged to about 5%, except beside narrow peaks and in dips. Those at the Fermi level are averaged over about 0.1 eV, so beside a steep edge they take in its tail.", "The rest of the states lies in shells that aren't named, such as most elements' outer s, or in no orbital, as between the atoms. Most metals' empty p shells aren't projected on, so their neighbours' counts and shares take in part of that weight.", "These states are calculated without spin–orbit coupling, which would split Ta 5d and W 5d."], "structure": {"cell": {"a": 9.438, "c": 2.933}, "sites": [["Ta", "4g", 0.1772, 0.6772, 0], ["W", "2a", 0, 0, 0], ["Ru", "2c", 0, 0.5, 0.5], ["Ru", "8j", 0.071, 0.2193, 0.5], ["B", "4g", 0.3793, 0.8793, 0]], "relaxed_in": "r²SCAN", "starting_structure": "a calculated one from the Alexandria database"}, "values": {"filled_shells": {"Ta 5d": {"electrons_per_atom": 3.7, "centre_eV": -3.24, "lower_mark_eV": -6.0, "upper_mark_eV": -0.9}, "W 5d": {"electrons_per_atom": 4.7, "centre_eV": -3.73, "lower_mark_eV": -5.9, "upper_mark_eV": -0.9}, "Ru 4d": {"electrons_per_atom": 7.2, "centre_eV": -3.65, "lower_mark_eV": -6.4, "upper_mark_eV": -1.5}, "B 2p": {"electrons_per_atom": 2.5, "centre_eV": -5.07, "lower_mark_eV": -7.2, "upper_mark_eV": -2.0}}, "states_at_the_fermi_level_per_eV_per_atom": 0.23, "mean_states_per_eV_per_atom_in_ranges_from_the_fermi_level": {"−1.5 to 0 eV": 0.44, "−0.3 to 0 eV": 0.29, "0 to 0.3 eV": 0.22, "0 to 1.5 eV": 0.8}, "shares_at_the_fermi_level_percent": {"Ru 4d": 37, "Ta 5d": 30, "W 5d": 28, "B 2p": 2, "the rest": 4}, "states_at_the_fermi_level_per_eV_per_atom_of_its_element": {"Ta 5d": 0.34, "W 5d": 0.65, "Ru 4d": 0.17, "B 2p": 0.021}}, "ground_state": {"method": "r²SCAN", "program": "our DFT code", "energy_above_hull_meV_per_atom": 0, "magnetic_order": "none"}, "notes_on_the_results": {"notes": ["Within 1.5 eV of the Fermi level the density of states, per eV and atom and averaged over about 0.1 eV, is highest (1.36) at +0.95 eV. Within 1.5 eV of the Fermi level it is lowest (0.22) at +0.15 eV."]}, "run_times": {"this_property": ["Our DFT code, r²SCAN single point with density of states (20 atoms, 192 k-points, 1,078-point k-mesh for the density of states): 40 s on 16 vCPUs (AMD EPYC)."]}}